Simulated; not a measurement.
{"title": "Os dissolved in Ta₂C", "series": ["Guests in Ta₂C, between the sites", "Guests in Ta₂C, on the C site", "Guests in Ta₂C, on the Ta site", "Os in conducting carbides, between the sites", "Os in conducting carbides, on a metal's site", "Os in conducting carbides, on a non-metal's site"], "method": "Plane-wave PAW DFT in our DFT code, in a neutral periodic cell of the ideal crystal, of fixed size, at 0 K, with no zero-point energy or spin–orbit coupling. The learned potential PET-OMat-S 1.0 proposed starting structures, and gives none of the values. r²SCAN relaxed them with quicker settings: a 2×2×2 k-mesh, a smearing of 0.2 eV, coarser grids, larger cores for a host's late metals, and plane waves that fade out around 390 eV. r²SCAN's energies are single points at those structures, on a 6×6×6 mesh (interpolated from a coarser one) with that cutoff at 570 eV and a search for lower electronic and magnetic states, and are extrapolated from a smearing of 0.1 eV to none. PBEsol, RPBE and optB86b-vdW gave single points on the coarse mesh, with spin only where r²SCAN has moments and with those structures stretched to each one's own lattice, and take r²SCAN's correction for the mesh. Tantalum has 13 valence electrons.", "definitions": "A solution energy is that of putting one guest atom in the crystal, and is positive where that costs energy. The guest comes from hexagonal close-packed Os. A removed host atom goes to a reservoir at either of two limits. Each is where the host meets that pure element (body-centred cubic Ta; diamond) or, if that comes first, where the other element's vacancies cost nothing. Each method has its own limits, which are named as in r²SCAN. These are outer bounds, which ignore antisites, the host's other compounds and any that the guest would form. A relaxation volume is by how much the defect would swell the crystal at a fixed shape (which the bulk modulus also assumes), from the cell's pressure. The strain energy is roughly what that swelling would take off the solution energy, and hasn't been taken off. A route's highest saddle includes the making of any vacancy, and so is its activation energy in equilibrium, along its easiest direction. Routes and sites that aren't listed aren't compared, and may be lower.", "known_errors": "These solution energies haven't been checked against measurements. Interstitials' barriers in compounds haven't been checked against measurements. In compounds, activation energies were on average 51% off the measured ones, and 9 of 10 were too high. That misses our mark for the values. In tests, a final mesh 1.6 times as dense moved 9 solution energies by 0.03 eV on average (0.9% of their size, and 0.06 eV at most). Cells of twice the size moved 15 solution energies by 0.05 eV on average (1.4% of their size, and 0.19 eV at most). VASP in our DFT code's place moved 9 solution energies by 0.01 eV on average (0.3% of their size, and 0.03 eV at most).", "doubts": ["Some of these results are doubtful; see the notes after them."], "host": {"name": "Ta₂C", "structure": "anti-CdI₂ type", "space_group": "P-3m1 (164)", "r²SCAN lattice constants, Å": [3.11, 3.11, 4.942], "r²SCAN bulk modulus, GPa": 270, "supercell": "108 sites, at least 11.85 Å from their images", "formation energy, eV per atom": {"r²SCAN": -0.73, "PBEsol": -0.67, "RPBE": -0.66, "optB86b-vdW": -0.66}, "r²SCAN mean Bader charges, e": {"Ta": 1.0, "C": -2.0}, "r²SCAN chemical potentials, in eV from the pure elements'": {"Ta-rich": {"Ta": 0.0, "C": -2.19}, "C-rich": {"Ta": -1.1, "C": 0.0}}}, "sites": {"on the Ta site": {"solution energy, eV": {"against pure Ta": {"r²SCAN": 2.03, "PBEsol": 1.69, "RPBE": 1.78, "optB86b-vdW": 1.74}, "Ta-rich": {"r²SCAN": 2.03, "PBEsol": 1.69, "RPBE": 1.78, "optB86b-vdW": 1.74}, "C-rich": {"r²SCAN": 0.93, "PBEsol": 0.69, "RPBE": 0.79, "optB86b-vdW": 0.75}}, "agreement": "r²SCAN, PBEsol, RPBE and optB86b-vdW put its value against pure Ta from 1.69 to 2.03 eV, a spread of 17% of r²SCAN's value.", "in r²SCAN": {"guest's nearest atoms' distances, Å": {"C": [2.17, 2.17, 2.17]}, "guest's Bader charge, e": -0.56, "guest's Bader volume, Å³": 19.5, "guest's moment, μB": 0.0, "relaxation volume, Å³": -3.7, "those distances in the perfect crystal, Å": {"C": [2.19, 2.19, 2.19]}, "guest's distance from the site, Å": 0.06, "largest move of a host atom, Å": 0.03, "strain energy of the fixed cell, eV": 0.01, "atoms around the guest (x y z from it, Å)": "C 1.57 -0.90 1.20; C -1.57 -0.91 1.20; C 0.00 1.81 1.20; Ta 0.00 -1.78 2.43; Ta 1.54 0.89 2.43; Ta -1.54 0.89 2.43; Ta 1.54 0.89 -2.48; Ta 0.00 -1.78 -2.48; Ta -1.54 0.89 -2.48; Ta 1.55 -2.67 -0.06; Ta 3.09 -0.01 -0.06; Ta -1.55 -2.67 -0.06; Ta 1.54 2.68 -0.06; Ta -3.09 -0.01 -0.06; Ta -1.54 2.68 -0.06"}}, "on the C site": {"solution energy, eV": {"against pure C": {"r²SCAN": 7.82, "PBEsol": 7.65, "RPBE": 7.33, "optB86b-vdW": 7.51}, "Ta-rich": {"r²SCAN": 5.63, "PBEsol": 5.65, "RPBE": 5.35, "optB86b-vdW": 5.52}, "C-rich": {"r²SCAN": 7.82, "PBEsol": 7.65, "RPBE": 7.33, "optB86b-vdW": 7.51}}, "agreement": "r²SCAN, PBEsol, RPBE and optB86b-vdW put its value against pure C from 7.33 to 7.82 eV, a spread of 6% of r²SCAN's value.", "in r²SCAN": {"guest's nearest atoms' distances, Å": {"Ta": [2.32, 2.32, 2.33, 2.89, 2.91, 2.91]}, "guest's Bader charge, e": -1.87, "guest's Bader volume, Å³": 21.2, "guest's moment, μB": 0.0, "relaxation volume, Å³": 17.7, "those distances in the perfect crystal, Å": {"Ta": [2.19, 2.19, 2.19, 2.19, 2.19, 2.19]}, "guest's distance from the site, Å": 1.14, "largest move of a host atom, Å": 0.53, "strain energy of the fixed cell, eV": 0.18, "atoms around the guest (x y z from it, Å)": "Ta 2.01 -1.13 0.20; Ta -2.02 -1.12 0.20; Ta 0.00 2.32 0.20; Ta 0.00 -1.76 -2.29; Ta 1.55 0.91 -2.29; Ta -1.55 0.91 -2.29; Ta 0.00 -1.76 2.53; Ta 1.54 0.91 2.54; Ta -1.54 0.91 2.54; C -1.60 -2.73 -1.14; C 1.60 -2.74 -1.14; C 3.19 0.02 -1.15; C -3.20 0.02 -1.15; C -1.59 2.78 -1.14; C 1.59 2.78 -1.14"}}, "added, as an interstitial": {"solution energy, eV": {"r²SCAN": 7.34, "PBEsol": 6.99, "RPBE": 6.85, "optB86b-vdW": 6.95}, "agreement": "r²SCAN, PBEsol, RPBE and optB86b-vdW put it from 6.85 to 7.34 eV, a spread of 7% of r²SCAN's value.", "in r²SCAN": {"form": "The guest lies off the sites, 2.17 Å from the nearest.", "guest's nearest atoms' distances, Å": {"Ta": [2.42, 2.42, 2.42, 2.42, 2.42, 2.42], "C": [2.52, 2.52]}, "guest's Bader charge, e": -2.04, "guest's Bader volume, Å³": 20.8, "guest's moment, μB": 0.0, "relaxation volume, Å³": 23.6, "atoms around the guest (x y z from it, Å)": "Ta -1.73 1.00 1.36; Ta 0.00 -2.00 1.36; Ta 1.73 1.00 1.36; Ta -1.73 -1.00 -1.36; Ta 0.00 2.00 -1.36; Ta 1.73 -1.00 -1.36; C 0.00 0.00 -2.52; C 0.00 0.00 2.52", "strain energy of the fixed cell, eV": 0.31}}}, "compared": {"Ta-rich": {"lowest of these sites": {"r²SCAN": "Ta site", "PBEsol": "Ta site", "RPBE": "Ta site", "optB86b-vdW": "Ta site"}, "each route's highest saddle over the guest on its lowest site, eV": {"as an interstitial": {"r²SCAN": 7.83, "PBEsol": 7.94, "RPBE": 7.63, "optB86b-vdW": 7.73}, "by Ta vacancies": {"r²SCAN": 8.4, "PBEsol": 8.56, "RPBE": 7.87, "optB86b-vdW": 8.27}}, "lowest of these routes": {"r²SCAN": "as an interstitial", "PBEsol": "as an interstitial", "RPBE": "as an interstitial", "optB86b-vdW": "as an interstitial"}}, "C-rich": {"lowest of these sites": {"r²SCAN": "Ta site", "PBEsol": "Ta site", "RPBE": "Ta site", "optB86b-vdW": "Ta site"}, "each route's highest saddle over the guest on its lowest site, eV": {"as an interstitial": {"r²SCAN": 8.93, "PBEsol": 8.94, "RPBE": 8.62, "optB86b-vdW": 8.72}, "by Ta vacancies": {"r²SCAN": 7.3, "PBEsol": 7.56, "RPBE": 6.88, "optB86b-vdW": 7.27}}, "lowest of these routes": {"r²SCAN": "by Ta vacancies", "PBEsol": "by Ta vacancies", "RPBE": "by Ta vacancies", "optB86b-vdW": "by Ta vacancies"}}}, "notes_on_the_results": {"doubts": ["With the quicker settings r²SCAN also found a structure 0.64 eV under the lowest interstitial, in which the defect has come apart or disordered the host. It isn't counted.", "The route as an interstitial has doubts, which its own record lists."]}, "run_times": ["r²SCAN relaxation of the perfect supercell, in our DFT code (108 atoms): 64 s on 16 vCPUs (AMD EPYC).", "r²SCAN single points at the full cutoff, on the fine mesh with a search for lower electronic states, and on the coarse mesh, in our DFT code (108 atoms): 375 s on 32 vCPUs (AMD EPYC).", "single points in PBEsol, RPBE, optB86b-vdW, in our DFT code (108 atoms): 182 s on 8 vCPUs (Intel Xeon).", "relaxations of a reference crystal or molecule in each functional, in our DFT code, 8 runs (1 to 8 atoms): 9 to 325 s each on 8 vCPUs (AMD EPYC, Intel Xeon).", "a search for single sites' forms with the learned potential PET-OMat-S 1.0, which only proposes structures, 2 runs (108 atoms): 44 to 107 s each on 4 vCPUs (Intel Xeon).", "r²SCAN relaxations of one site, in our DFT code, 2 runs (108 atoms): 244 to 604 s each on 8 vCPUs (AMD EPYC 9755).", "r²SCAN single points at the full cutoff, on the fine mesh with a search for lower electronic states, and on the coarse mesh, in our DFT code, 6 runs (108 to 109 atoms): 36 to 43 s each on one H100.", "single points in PBEsol, RPBE, optB86b-vdW, in our DFT code, 3 runs (108 to 109 atoms): 11 to 28 s each on one H100.", "a search for forms and paths with the learned potential PET-OMat-S 1.0, which only proposes structures, 2 runs (109 atoms): 1,846 to 2,469 s each on 8 vCPUs (AMD EPYC).", "a stretch of the search for the lowest path, which is many r²SCAN relaxations and elastic bands, in our DFT code (109 atoms): 369 s on one H100."]}